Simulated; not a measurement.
{"formula": "VS2", "space_group": "P6_3mc", "property": "one free layer's structure and bands, and the energy to peel it off the crystal", "method": {"name": "r²SCAN+rVV10, with HSE06 for the gap that is marked so", "program": "dft", "known_error": "Layers with moments or a Hubbard U are all but untested against measurement, and in our tests of r²SCAN+rVV10 on others its exfoliation energies lay within the wide scatter of measurements for three crystals and 35% under the one measurement for a fourth, the gaps of 11 monolayers were on average a fifth narrower than tunnelling spectra give on a substrate (which itself narrows them), and the ionisation energies of three dichalcogenides were within 0.15 eV of the usual values on a substrate, so that with the narrow gaps their affinities came out 0.4 to 0.6 eV too large, while wide-gap BN's ionisation energy was 1.5 eV too small. Those tests were all without HSE06."}, "notes": ["The layer's values leave out spin–orbit coupling.", "The free layer keeps the order of spins that it has within the crystal, and no other was tried.", "The shortest contact between the crystal's layers is S–S.", "The layer was relaxed with about 14 Å of vacuum between its images, keeping its symmetry, and wasn't tested for distortions or unstable vibrations. Its cell is converged to about 0.3% by its stress, with any steps made between relaxations in fixed cells.", "The space group and the ground state are the bulk crystal's, as are the sizes of the errors in the later notes, though their warnings about the method hold for the layer too.", "The remaining notes are on the crystal's structure and ground state.", "r²SCAN+rVV10 can give a metal moments that are too large, or that the real one lacks, and can choose the wrong order."], "caution": "Some of these results are doubtful; see the notes after them.", "structure": {"free_layer": {"layer_group_in_its_standard_setting": "p-3m1", "cell": {"a": 3.253, "b": 3.253, "gamma": 120.0}, "columns": ["element", "x", "y", "height_Å", "moment_within_its_sphere_μB"], "atoms": [["V", 0.0, 0.0, 0.0, 1.06], ["S", 0.3333, 0.6667, -1.425, -0.11], ["S", 0.6667, 0.3333, 1.425, -0.11]], "relaxed_in": "r²SCAN+rVV10"}, "bulk_crystal": {"cell": {"a": 3.253, "c": 11.69}, "sites": [["V", "2b", "1/3", "2/3", 0], ["S", "2a", 0, 0, 0.122], ["S", "2b", "1/3", "2/3", 0.3783]], "relaxed_in": "r²SCAN+rVV10", "starting_structure": "a calculated one from the Alexandria database"}}, "values": {"exfoliation_energy_meV_per_Å2": 22.7, "exfoliation_energy_meV_per_atom": 69, "layer_band_gap_eV": 0.1, "layer_gap_is_direct": false, "layer_least_direct_gap_within_one_spin_eV": 0.42, "layer_valence_top_at": "Γ", "layer_conduction_bottom_at": "M", "layer_band_gap_hse06_eV": 0.58, "layer_ionisation_energy_eV": 5.74, "layer_electron_affinity_eV": 5.65, "layer_magnetic_order": "ferromagnetic", "layer_net_moment_μB_per_formula_unit": 1.0, "layer_thickness_between_outermost_nuclei_Å": 2.85, "layer_strain_when_freed_percent": 0.0, "layer_spacing_in_the_crystal_Å": 5.84, "shortest_contact_between_layers_Å": 3.54}, "ground_state": {"method": "r²SCAN+rVV10", "program": "dft", "energy_above_hull_meV_per_atom": 30, "magnetic_order": "ferromagnetic", "kind_of_order_is_decided_in_this_method": false}, "notes_on_the_results": {"notes": ["Those differ slightly, which adds to the error of any difference between the runs, and can by itself fail a check.", "The edges of the layer's gap belong to opposite spins.", "Where the edges lie is less sure than the gap, since other valleys may come close.", "In HSE06, by the DFT code, at the same positions and without spin–orbit coupling, the layer's gap is 0.58 eV. The crystal's gap in HSE06 is zero.", "r²SCAN can give a metal moments that the real one lacks, so the layer's may be false, and so may the gap that it has with them.", "The remaining notes are on the crystal's structure and ground state.", "The crystal's relaxation began in space group Cmc2_1 with 6 atoms in the primitive cell, and ended within 0.03 Å of the higher symmetry of space group P6_3mc.", "Another structure of this formula, one from the Materials Project in space group P6_3/mmc, lies 16 meV per atom below the crystal.", "The magnetic order is undecided, since the lowest states are too close to rank with confidence.", "The V ions lie on a symmetry axis and, by a rough count from the net moment, may have their d level partly filled, and no run started from a Jahn–Teller distortion that alternates from ion to ion. So r²SCAN+rVV10 could have missed a gap that needs such a distortion, or an order of the orbitals or charges.", "The ground state's bands, in r²SCAN+rVV10, touch or overlap only slightly, and that functional can close a real gap."]}, "run_times": {"this_property": ["r²SCAN+rVV10 single point, 2 runs (6 atoms, 1,734 k-points, spin-polarised): 10 to 47 s each on 16 vCPUs (AMD EPYC).", "r²SCAN+rVV10 single point, 2 runs (3 atoms, spin-polarised, cell with vacuum): 7 s (100 k-points) and 11 s (289 k-points) on 4 vCPUs (AMD EPYC).", "r²SCAN+rVV10 relaxation in a fixed cell, 2 runs (3 atoms, 289 k-points, spin-polarised, cell with vacuum, 3 steps): 7 to 8 s each on 16 vCPUs (AMD EPYC).", "r²SCAN+rVV10 single point with band energies (3 atoms, 100 k-points, bands at 172 k-points, spin-polarised, cell with vacuum): 10 s on 16 vCPUs (AMD EPYC).", "r²SCAN+rVV10 single point with band energies (3 atoms, 100 k-points, bands at 61 k-points, spin-polarised, cell with vacuum): 13 s on 4 vCPUs (AMD EPYC).", "HSE06 single point with band energies, 5 runs (bands at 4 k-points, spin-polarised): from 24 s (3 atoms, 98 k-points, cell with vacuum) to 49 s (6 atoms, 192 k-points) on 16 vCPUs (AMD EPYC), summing to 2.8 min.", "PBEsol+U single point, 3 runs (spin-polarised): from 3 s (3 atoms, 25 k-points, cell with vacuum) to 11 s (6 atoms, 50 k-points) on 4 vCPUs (AMD EPYC), summing to 20 s.", "PBEsol+U search for the lowest filling of the orbitals, 2 runs (spin-polarised, light settings): 28 s (3 atoms, 25 k-points, cell with vacuum) and 1.7 min (6 atoms, 50 k-points) on 4 vCPUs (AMD EPYC).", "PBEsol+U single point, 5 runs (spin-polarised): from 5 s (3 atoms, 25 k-points, cell with vacuum) to 8 s (6 atoms, 50 k-points) on 4 vCPUs (AMD EPYC), summing to 34 s.", "Together these used 81 vCPU-minutes."]}}